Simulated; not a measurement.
{"formula": "CaTa2O3(PO4)2", "space_group": "C2/c", "property": "spin–orbit splittings at the band edges", "method": {"name": "r²SCAN with spin–orbit coupling", "program": "dft", "known_error": "In our tests on 11 semiconductors with no atom heavier than tellurium, r²SCAN's split-off energies were typically 5% under the measured ones (in Carrier and Wei, arXiv:cond-mat/0403409), while its gaps are usually too narrow, and its spin splittings have had only one test against measurement (Sakano et al., arXiv:1205.3005)."}, "notes": ["The bands, and so the gap, were made self-consistent with spin–orbit coupling, with no atom moved.", "The crystal has an inversion, which with time reversal keeps every level twofold, so no band's spins are split.", "The remaining notes are on the crystal's structure and ground state.", "In a wide-gap oxide of Ti, V, Nb, Ta, Mo or W, the gap in r²SCAN is typically 0 to 15% below the measured edge of absorption, by our tests."], "values": {"r²SCAN_gap_without_the_coupling_eV": 3.92, "r²SCAN_gap_with_the_coupling_eV": 3.84, "valence_top_at": "Γ", "conduction_bottom_at": "Γ", "valence_spin_splitting_meV": 0, "valence_spin_splitting_coefficient_α_eV_Å": 0, "conduction_spin_splitting_meV": 0, "conduction_spin_splitting_coefficient_α_eV_Å": 0}, "structure": {"cell": {"a": 14.969, "b": 10.793, "c": 5.225, "beta": 93.75}, "sites": [["Ca", "4e", 0, 0.1057, 0.25], ["Ta", "8f", 0.1245, 0.3795, 0.2329], ["P", "8f", 0.1482, 0.1671, 0.7431], ["O", "4e", 0, 0.3319, 0.25], ["O", "8f", 0.0841, 0.0689, 0.6352], ["O", "8f", 0.1117, 0.4756, 0.9268], ["O", "8f", 0.1199, 0.2154, 0.0045], ["O", "8f", 0.1502, 0.2743, 0.5491], ["O", "8f", 0.244, 0.1149, 0.7868]], "relaxed_in": "r²SCAN", "starting_structure": "a guess, made by putting other elements into another crystal's structure, and relaxing or resizing it with learned potentials"}, "ground_state": {"method": "r²SCAN", "program": "dft", "energy_above_hull_meV_per_atom": 0, "magnetic_order": "none"}, "notes_on_the_results": {"notes": ["Without the coupling, neither edge is a threefold level that lies clear of the other bands, so no split-off energy is given."]}, "run_times": {"this_property": ["r²SCAN+SOC single point with band energies (32 atoms, 30 k-points, with a search for the band edges over many further k-points): 43 s on 16 vCPUs (AMD EPYC)."]}}